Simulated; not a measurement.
{"series": "Interstitial O at the 90° Shockley partial (single period) in diamond-cubic elements", "what_changes": "the host", "about": "These values are gathered from the members' own records, and the series may have further members that aren't given here. A pair of members is compared in the methods that have both. The methods disagree on it if two put it in opposite orders, each by more than any stated margin, and it's otherwise too close to tell if one is within that margin. Signs are counted likewise. A percentage is null where the mean size is within the margin. Agreement between methods doesn't show that they're right.", "quantities": [{"quantity": "the binding energy at the best place found, with the Fermi level at mid-gap unless a note says otherwise, in eV (positive for attraction)", "methods_and_checks": ["Plane-wave PAW DFT, on periodic arrays of dislocations 1 to 4 nm apart. r²SCAN relaxed the structures, and the other methods are single points. This kind of calculation missed its small check against measurements. In Si, r²SCAN binds neutral O 44% and neutral B 90% more strongly than measured, and neutral Au 53% more weakly, though measurements average over sites. A weaker check of sites, mostly against images of nitride alloys, passed with 9 of 10: in eight cases in GaN, AlN and diamond (four from one experiment) r²SCAN puts the solute on the observed side of the core, as its size alone would, and in GaN it picks the dislocation that gathers more Al, but not the one that gathers more Mg. Binding energies in other hosts, and the charge levels, are unchecked."], "members": [{"member": "Si", "note": "Its record lists doubts.", "r²SCAN": 0.94, "HSE06": 0.93, "dielectric-dependent r²SCAN hybrid": 0.95}, {"member": "Ge", "note": "Its record lists doubts.", "r²SCAN": 0.9, "HSE06": 0.91, "dielectric-dependent r²SCAN hybrid": 0.91}], "agreement": {"margin": 0.03, "all methods": {"on_each_member's_sign": {"agree": 2, "disagree": 0}, "on_each_pair's_order": {"agree": 0, "disagree": 0, "too_close_to_tell": 1}}, "HSE06 against r²SCAN": {"on_each_member's_sign": {"agree": 2, "disagree": 0}, "on_each_pair's_order": {"agree": 0, "disagree": 0, "too_close_to_tell": 1}, "mean_difference": 0.0, "mean_absolute_difference_as_percent_of_the_mean_size": 1.1, "mean_absolute_difference_in_changes_between_members_as_percent_of_their_mean_size": 50.0}, "dielectric-dependent r²SCAN hybrid against r²SCAN": {"on_each_member's_sign": {"agree": 2, "disagree": 0}, "on_each_pair's_order": {"agree": 1, "disagree": 0}, "mean_difference": 0.01, "mean_absolute_difference_as_percent_of_the_mean_size": 1.1, "mean_absolute_difference_in_changes_between_members_as_percent_of_their_mean_size": 0.0}}}]}